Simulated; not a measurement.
{"material": "amorphous SiO₂/largely crystalline HfO₂ with an oxide layer of 50% Ga and 50% Sc, at 3.6×10¹⁴ cations/cm²", "family": "thinner and thicker dipole layers between amorphous silica and largely crystalline hafnia", "design": {"dopant": "Sc", "codopant": "Ga", "share": 50, "cations": 4}, "added_cations_1e14_per_cm2": {"Ga": 1.81, "Sc": 1.81}, "method": "Learned potentials made this structure. NEP89 quenched the two films, and PET-MAD relaxed them, and then, with every mass set to 25 u, melted the middle of the stack at 5000 K, held it at 3200 K for 4.5 ps, cooled it to 1400 K in 9 ps and then to 100 K, and relaxed it. r²SCAN at 500 eV (PAW, Γ point, dipole correction) then relaxed it for up to 12 steps, towards 0.12 eV/Å. Atoms tagged 0 stayed where the potentials put them, and those tagged 2 moved as one body. The undoped stacks' and crystalline oxides' values were calculated beforehand in the DFT code, with the same PAW files. A threshold shift is the vacuum step of a blank, which is the same stack with a layer of HfO₂, less this stack's. The blank's layer has as many cations as this one. What HSE06 adds to the blank is taken from a blank with eight. No cell was tested for whether bonds still join the silica to the hafnia.", "check_against_measurements": "At this dose the method failed its check. With La, Al and Y, mean shifts from the blank were 0.165 V off, where predicting no shift gives 0.166, though the three came out in the measured order. From the stack with no layer, which wasn't the check's zero, they were 0.05 V off. The measured values were interpolated or scaled from other doses, and the other elements and quantities are unchecked at this one. No measured shift was compared for Ga. Measured with Sc alone, in other stacks: −0.05 V for a whole film of its oxide, with fixed charge taken out (Adachi et al., ECS Transactions 11(4), 157, 2007).", "limits": "There is no silicon channel, gate metal or fixed charge, and the layer was put at the interface by hand. The potentials have no explicit long-range electrostatics. PET-MAD's energies favour large dipoles more than r²SCAN's do, so it probably exaggerates differences between layers. The slab's free faces can set its gap. The melt's height is fixed by an assumed volume for each oxide, which the added thickness mostly repeats.", "note": "This is one small glass. Its step scatters from glass to glass by 0.6 to 1.2 V, depending on the layer, so only the mean of many is a prediction. A state's shares are as the DFT code divides it among the atoms, and another division would give other shares.", "zero_of_the_shifts": "The blank only adds HfO₂ to HfO₂, which should shift nothing, yet its vacuum step lies 0.21 ± 0.05 V from that of the stack with no layer, for an unknown cause. So the zero of these shifts is unsure by about that much, and those from the blank were mostly more negative than the measured ones. This layer's mean shift is negative from the blank and positive from the stack with no layer, so the calculation doesn't show which way it moves a threshold.", "threshold_shift_of_all_cells_V": {"mean": -0.055, "standard_error": 0.077, "cells": 127, "mean_from_the_stack_with_no_layer": 0.153}, "r2SCAN": {"vacuum_step_hafnia_less_silica_eV": -1.711, "slab_gap_eV": 4.188, "highest_filled_state_shares": {"O": 0.94, "Si": 0.03, "Hf": 0.01, "Sc": 0.02, "Ga": 0.0}, "lowest_empty_state_shares": {"O": 0.37, "Si": 0.0, "Hf": 0.34, "Sc": 0.28, "Ga": 0.0}, "threshold_shift_V": 1.033, "largest_force_left_eV_per_angstrom": 0.14, "dopants": {"Ga": {"effective_coordination_number": 3.72, "oxygen_bond_angstrom": 1.852, "share_of_its_oxygens_on_Si": 0.88, "share_of_its_oxygens_on_Hf": 0.25}, "Sc": {"effective_coordination_number": 5.18, "oxygen_bond_angstrom": 2.079, "share_of_its_oxygens_on_Si": 0.55, "share_of_its_oxygens_on_Hf": 0.73}}, "Si_O_Si_bridges": 41, "oxygens_on_one_Si": 15, "O_O_bonds": 0}, "structure_from_the_learned_potentials": {"cell_angstrom": [10.5, 10.5, 28.0], "elements": "O Si O Si O O O O O O Si O Si O O O O Si O Si O O O Si O O Si O O O O Si Si Si O O Si O Si O O O O O O O Si Si Si O Si O Si Si O Si O O O O Si O Si Si O O O O O O Si O O Hf O O O O O O O Hf O O Hf O O Hf Hf Hf Hf O O O O O Hf O O O O O Hf O Hf Hf Hf O Hf O Hf Hf O O O Hf O Hf Hf O O O O Hf O O O O O O Hf O O Hf O O Hf O O Hf Hf O O O O O Sc Ga O O O O Ga Sc", "tags": "1000110001011011010110111001100111110001110011100010011110000100000001001121121222111222111222112121122121211221121121122122122221122211211222111111111111", "positions_angstrom": [[2.283, 3.161, 10.679], [8.499, 0.38, 6.64], [6.005, 5.307, 8.233], [9.253, 5.872, 7.175], [3.388, 4.368, 12.765], [7.039, 3.545, 10.025], [2.183, 1.842, 8.421], [8.112, 10.235, 8.084], [0.698, 2.908, 6.501], [6.233, 8.952, 9.365], [9.8, 2.844, 7.348], [7.746, 7.54, 10.787], [2.473, 1.697, 9.995], [5.594, 0.103, 7.614], [3.774, 0.921, 10.447], [8.868, 1.818, 10.916], [1.512, 9.627, 8.09], [6.27, 8.261, 10.829], [10.091, 1.973, 8.684], [9.157, 7.63, 9.958], [4.574, 4.097, 10.194], [7.318, 10.379, 5.628], [6.754, 0.99, 9.88], [3.276, 4.356, 11.138], [5.912, 9.38, 11.92], [7.854, 5.862, 6.343], [1.434, 7.113, 6.326], [0.046, 1.781, 12.859], [2.822, 8.354, 10.045], [1.994, 0.681, 6.061], [9.397, 4.352, 7.714], [1.145, 0.588, 12.387], [9.692, 2.829, 11.942], [10.378, 5.757, 12.194], [1.134, 6.234, 13.16], [5.101, 7.114, 10.849], [5.011, 2.874, 6.426], [5.503, 6.865, 6.125], [4.252, 7.87, 6.133], [2.152, 3.532, 15.228], [1.691, 8.269, 15.068], [1.098, 0.854, 10.69], [9.069, 6.907, 8.439], [4.816, 9.271, 5.417], [9.693, 9.176, 9.918], [2.778, 5.854, 10.748], [7.161, 2.173, 10.888], [2.5, 8.381, 8.481], [2.096, 2.129, 6.817], [8.59, 2.023, 6.618], [3.503, 7.278, 11.078], [5.71, 4.23, 5.844], [5.738, 3.947, 9.109], [8.395, 4.444, 13.869], [6.892, 4.797, 14.222], [5.861, 4.496, 15.434], [10.176, 6.758, 10.942], [1.685, 7.072, 7.946], [0.053, 6.23, 6.208], [9.991, 10.393, 6.334], [1.025, 9.971, 6.56], [3.219, 7.799, 12.578], [6.66, 10.376, 8.796], [6.28, 5.552, 6.632], [3.852, 8.416, 7.6], [5.303, 1.534, 5.543], [3.381, 3.003, 6.391], [5.571, 2.79, 7.97], [1.128, 8.597, 5.731], [8.101, 0.822, 14.325], [5.718, 0.02, 5.991], [2.946, 6.941, 5.64], [1.101, 0.27, 18.792], [9.632, 1.518, 15.241], [6.402, 9.231, 20.763], [6.715, 4.979, 16.757], [8.179, 5.08, 18.912], [6.399, 3.984, 20.764], [10.348, 2.799, 17.64], [8.152, 3.658, 22.575], [8.151, 8.909, 22.576], [4.649, 5.098, 21.058], [2.593, 8.549, 17.905], [0.04, 8.16, 17.593], [9.643, 0.985, 18.339], [9.9, 9.232, 20.76], [1.158, 1.216, 22.523], [8.15, 10.347, 21.05], [2.989, 0.973, 18.45], [1.295, 9.371, 16.606], [2.888, 1.559, 14.884], [9.903, 1.257, 20.569], [4.652, 1.216, 22.522], [2.898, 3.985, 20.765], [4.72, 10.46, 18.932], [9.971, 0.039, 16.653], [4.652, 10.346, 21.051], [4.588, 5.403, 15.108], [1.148, 3.656, 22.583], [1.05, 0.805, 14.953], [5.548, 2.928, 15.647], [6.401, 6.508, 20.573], [2.9, 7.762, 22.154], [4.738, 0.789, 14.285], [2.9, 2.509, 22.15], [1.379, 4.201, 17.338], [9.901, 2.511, 22.151], [4.581, 5.297, 18.933], [6.367, 9.333, 18.294], [1.146, 8.909, 22.577], [1.15, 5.096, 21.057], [9.672, 6.713, 18.419], [6.197, 1.954, 12.129], [2.903, 1.262, 20.562], [7.765, 7.636, 18.287], [3.119, 6.748, 18.346], [4.646, 3.656, 22.578], [6.37, 6.09, 18.448], [2.765, 5.272, 14.454], [9.904, 3.981, 20.764], [8.143, 1.219, 22.52], [1.281, 5.498, 18.917], [1.157, 6.468, 22.526], [1.149, 10.348, 21.049], [8.078, 10.379, 18.944], [2.905, 6.512, 20.57], [2.899, 9.236, 20.768], [9.9, 6.508, 20.573], [8.152, 6.468, 22.528], [9.134, 5.741, 13.257], [6.439, 1.114, 15.348], [6.399, 1.258, 20.564], [4.652, 8.906, 22.576], [6.401, 7.76, 22.155], [10.027, 5.343, 16.987], [6.31, 10.106, 16.554], [9.901, 7.764, 22.152], [8.157, 1.91, 16.817], [5.127, 7.666, 18.11], [6.398, 2.511, 22.148], [8.152, 5.098, 21.055], [4.651, 6.465, 22.532], [2.695, 2.84, 17.976], [2.975, 0.404, 16.528], [2.628, 0.989, 12.891], [9.179, 3.635, 15.061], [4.817, 0.517, 12.158], [1.585, 8.166, 13.291], [0.673, 9.586, 12.606], [2.49, 5.785, 16.619], [0.018, 4.194, 11.647], [8.36, 3.338, 12.683], [9.925, 0.455, 9.667], [8.606, 3.933, 17.147]]}, "structure_after_r2SCAN": {"cell_angstrom": [10.5, 10.5, 28.0], "elements": "O Si O Si O O O O O O Si O Si O O O O Si O Si O O O Si O O Si O O O O Si Si Si O O Si O Si O O O O O O O Si Si Si O Si O Si Si O Si O O O O Si O Si Si O O O O O O Si O O Hf O O O O O O O Hf O O Hf O O Hf Hf Hf Hf O O O O O Hf O O O O O Hf O Hf Hf Hf O Hf O Hf Hf O O O Hf O Hf Hf O O O O Hf O O O O O O Hf O O Hf O O Hf O O Hf Hf O O O O O Sc Ga O O O O Ga Sc", "tags": "1000110001011011010110111001100111110001110011100010011110000100000001001121121222111222111222112121122121211221121121122122122221122211211222111111111111", "positions_angstrom": [[2.288, 3.147, 10.65], [8.499, 0.38, 6.64], [6.005, 5.307, 8.233], [9.253, 5.872, 7.175], [3.385, 4.408, 12.699], [7.045, 3.501, 9.992], [2.183, 1.842, 8.421], [8.112, 10.235, 8.084], [0.698, 2.908, 6.501], [6.252, 8.93, 9.336], [9.8, 2.844, 7.348], [7.759, 7.538, 10.771], [2.439, 1.664, 9.998], [5.594, 0.103, 7.614], [3.767, 0.866, 10.336], [8.862, 1.718, 10.843], [1.512, 9.627, 8.09], [6.272, 8.225, 10.789], [10.091, 1.973, 8.684], [9.147, 7.673, 9.91], [4.604, 4.067, 10.213], [7.318, 10.379, 5.628], [6.663, 0.944, 9.947], [3.272, 4.335, 11.082], [5.884, 9.31, 11.901], [7.854, 5.862, 6.343], [1.434, 7.113, 6.326], [0.005, 1.95, 12.794], [2.835, 8.332, 10.051], [1.994, 0.681, 6.061], [9.397, 4.352, 7.714], [1.186, 0.693, 12.614], [9.684, 2.856, 11.722], [10.292, 5.764, 12.032], [1.002, 6.214, 13.038], [5.115, 7.061, 10.79], [5.011, 2.874, 6.426], [5.503, 6.865, 6.125], [4.252, 7.87, 6.133], [2.095, 3.654, 15.018], [1.744, 8.091, 14.878], [1.082, 0.919, 10.757], [9.069, 6.907, 8.439], [4.816, 9.271, 5.417], [9.676, 9.203, 9.875], [2.776, 5.805, 10.599], [7.165, 2.158, 10.908], [2.5, 8.381, 8.481], [2.096, 2.129, 6.817], [8.59, 2.023, 6.618], [3.519, 7.191, 11.007], [5.71, 4.23, 5.844], [5.738, 3.947, 9.109], [8.231, 4.442, 13.562], [6.706, 4.676, 13.907], [5.702, 4.471, 15.163], [10.211, 6.827, 10.843], [1.685, 7.072, 7.946], [0.053, 6.23, 6.208], [9.991, 10.393, 6.334], [1.025, 9.971, 6.56], [3.196, 7.54, 12.563], [6.66, 10.376, 8.796], [6.28, 5.552, 6.632], [3.852, 8.416, 7.6], [5.303, 1.534, 5.543], [3.381, 3.003, 6.391], [5.571, 2.79, 7.97], [1.128, 8.597, 5.731], [8.199, 0.858, 14.112], [5.718, 0.02, 5.991], [2.946, 6.941, 5.64], [1.062, 0.264, 18.522], [9.739, 1.625, 14.952], [6.368, 9.25, 20.454], [6.64, 4.863, 16.467], [8.142, 5.072, 18.602], [6.366, 4.003, 20.455], [10.328, 2.721, 17.079], [8.118, 3.677, 22.266], [8.118, 8.928, 22.267], [4.616, 5.117, 20.749], [2.594, 8.588, 17.667], [0.007, 8.164, 17.322], [9.631, 0.963, 18.0], [9.867, 9.251, 20.451], [1.124, 1.235, 22.214], [8.116, 10.366, 20.741], [2.945, 0.97, 18.164], [1.314, 9.295, 16.341], [3.097, 1.703, 14.683], [9.87, 1.276, 20.26], [4.618, 1.235, 22.213], [2.864, 4.004, 20.456], [4.699, 10.473, 18.613], [10.082, 0.098, 16.296], [4.618, 10.365, 20.742], [4.546, 5.536, 14.95], [1.115, 3.675, 22.274], [1.139, 0.807, 14.414], [5.242, 2.909, 15.317], [6.367, 6.527, 20.264], [2.866, 7.781, 21.845], [4.769, 0.692, 14.146], [2.866, 2.528, 21.841], [1.359, 4.195, 17.001], [9.867, 2.53, 21.842], [4.552, 5.312, 18.634], [6.345, 9.329, 17.986], [1.113, 8.928, 22.268], [1.117, 5.116, 20.748], [9.66, 6.684, 18.116], [6.212, 1.922, 12.173], [2.87, 1.281, 20.254], [7.739, 7.615, 17.97], [3.099, 6.762, 18.09], [4.613, 3.675, 22.269], [6.337, 6.089, 18.123], [2.71, 5.486, 14.27], [9.87, 4.0, 20.455], [8.11, 1.238, 22.211], [1.222, 5.508, 18.624], [1.123, 6.488, 22.218], [1.116, 10.367, 20.74], [8.075, 10.369, 18.62], [2.872, 6.531, 20.261], [2.866, 9.255, 20.459], [9.867, 6.527, 20.264], [8.119, 6.487, 22.219], [8.978, 5.753, 13.008], [6.517, 1.15, 15.09], [6.365, 1.278, 20.255], [4.618, 8.925, 22.267], [6.368, 7.779, 21.846], [9.993, 5.316, 16.696], [6.367, 10.118, 16.252], [9.867, 7.783, 21.843], [8.049, 1.926, 16.554], [5.102, 7.667, 17.794], [6.365, 2.53, 21.839], [8.119, 5.117, 20.746], [4.617, 6.484, 22.223], [2.638, 2.837, 17.713], [2.834, 0.455, 16.232], [2.752, 1.199, 12.728], [9.028, 3.67, 14.758], [4.824, 0.487, 12.003], [1.536, 8.127, 13.093], [0.776, 9.625, 12.486], [2.444, 5.837, 16.397], [-0.035, 4.237, 11.424], [8.278, 3.372, 12.346], [10.002, 0.467, 9.706], [8.541, 3.932, 16.832]]}, "run_times": ["melt and quench of 2 cells with the learned potential PET-MAD, 64 runs (154 atoms): 1,962 to 5,348 s each on 4 vCPUs (AMD EPYC, Intel Xeon).", "r²SCAN relaxation, 128 runs (154 atoms): 89 to 797 s each on 16 vCPUs (AMD EPYC, Intel Xeon).", "HSE06 single point, 4 runs (154 atoms): 390 to 873 s each on 16 vCPUs (AMD EPYC, Intel Xeon)."]}